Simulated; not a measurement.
{"formula": "C20H34N2NiO10", "space_group": "P-1", "property": "band gap", "method": {"name": "HSE06, without phonons or spin–orbit coupling", "program": "dft", "known_error": "In our tests on 44 magnetic insulators of 3d metals, HSE06 missed the measured gap, mostly an edge of absorption, by 0.7 eV on average, and was usually too wide."}, "notes": ["The least direct gap is taken within one spin.", "Excitations within a partly filled d shell can absorb light far below this gap.", "Coordinates of k are in the reciprocal axes of the conventional cell.", "The remaining notes are on the crystal's structure and ground state.", "r²SCAN+rVV10 can choose the wrong magnetic order, or give one to a crystal that really has none."], "caution": "The crystal's structure or ground state is in some doubt; see the notes after the results.", "values": {"band_gap_eV": 3.87, "gap_type": "indirect, but nearly direct", "valence_top_at": "zone-boundary point k = (0.5, 0, 0.5)", "conduction_bottom_at": "zone-boundary point k = (0.5, 0.5, 0.5)", "least_direct_gap_eV": 3.89, "least_direct_gap_at": "zone-boundary point k = (0.5, 0, 0.5)"}, "structure": {"cell": {"a": 7.779, "b": 8.413, "c": 9.12, "alpha": 89.79, "beta": 73.07, "gamma": 66.79}, "sites": [["N", "2i", 0.1279, 0.8441, 0.1511], ["H", "2i", 0, 0.757, 0.3581], ["H", "2i", 0.0515, 0.6049, 0.9801], ["H", "2i", 0.0905, 0.3186, 0.2545], ["H", "2i", 0.1085, 0.0169, 0.656], ["H", "2i", 0.1594, 0.3054, 0.815], ["H", "2i", 0.153, 0.0638, 0.2291], ["H", "2i", 0.1567, 0.8837, 0.4461], ["H", "2i", 0.261, 0.5118, 0.5974], ["H", "2i", 0.2613, 0.7551, 0.7609], ["H", "2i", 0.2638, 0.5671, 0.1455], ["H", "2i", 0.3016, 0.5105, 0.8614], ["H", "2i", 0.3371, 0.1277, 0.6786], ["H", "2i", 0.3586, 0.9598, 0.8582], ["H", "2i", 0.3519, 0.9507, 0.3862], ["H", "2i", 0.376, 0.9008, 0.1124], ["H", "2i", 0.4018, 0.6624, 0.0158], ["H", "2i", 0.4525, 0.6624, 0.4231], ["Ni", "1a", 0, 0, 0], ["C", "2i", 0.0443, 0.1469, 0.7201], ["C", "2i", 0.0498, 0.3976, 0.3627], ["C", "2i", 0.1471, 0.5058, 0.5549], ["C", "2i", 0.1853, 0.6272, 0.9367], ["C", "2i", 0.1987, 0.4015, 0.4171], ["C", "2i", 0.2001, 0.1695, 0.7753], ["C", "2i", 0.2414, 0.9237, 0.2066], ["C", "2i", 0.2545, 0.6665, 0.0666], ["C", "2i", 0.291, 0.8645, 0.3514], ["C", "2i", 0.4102, 0.2911, 0.3276], ["O", "2i", 0.1393, 0.7713, 0.849], ["O", "2i", 0.2315, 0.0689, 0.8992], ["O", "2i", 0.4262, 0.6877, 0.3253], ["O", "2i", 0.4431, 0.2012, 0.2045], ["O", "2i", 0.4562, 0.7072, 0.6197]], "relaxed_in": "r²SCAN+rVV10", "starting_structure": "a measured one from the Crystallography Open Database"}, "ground_state": {"method": "r²SCAN+rVV10", "program": "dft", "energy_above_hull_meV_per_atom": 156, "band_gap_eV": 2.39, "magnetic_order": "ferromagnetic", "kind_of_order_is_decided_in_this_method": false}, "notes_on_the_results": {"notes": ["Both edges belong to the majority spin.", "The remaining notes are on the crystal's structure and ground state.", "The magnetic order is undecided, since the lowest states are too close to rank with confidence. The spins lie 7.8 Å or more apart and hardly couple, so they would be paramagnetic at all but the lowest temperatures."]}, "run_times": {"this_property": ["HSE06 single point with band energies (67 atoms, 18 k-points, bands at 6 k-points, spin-polarised): 46 s on 32 vCPUs (AMD EPYC)."]}}